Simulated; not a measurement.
{"formula": "TlOBr", "space_group": "Pmmn", "property": "orbital make-up of the electronic states", "method": {"name": "r²SCAN+rVV10, with Löwdin's projections of the states", "program": "our DFT code", "known_error": "In our tests on 61 crystals, our DFT code and VASP agreed within 0.05 eV on a centre and 1 point on a share nine times in ten, but another choice of orbitals often changes a share by 10 to 60% of itself, and typically moves a centre by 0.1 eV, or by 0.3 for an early metal's d and 0.7 for a metal's p."}, "notes": ["Our DFT code projects the states on free atoms' orbitals, made orthogonal by Löwdin's method, and our own script averages over energy, so counts and shares are approximate.", "A shell's centre is the mean energy of the middle 80% of its filled states, over all its element's atoms, and its marks are the means around their 10% and 90% points. Its count includes its share of the bonds, so a formally empty shell has one too.", "What a shell has below the lowest energy that is counted, as in the 2s bands of N, O and F, is left out, so its count can be short.", "Energies are from the valence-band top, and states are counted down to −12 eV, or −17 for Tl 6s. A shell may have gaps between its marks, so its centre is a mean and needn't be a level. Weight in a distant band can pull a mark far out, and the centre too.", "The shares of the highest filled and the lowest empty state are means over any states that are degenerate with them. Those within 0.3 eV can differ, since a flatter band nearby can outweigh that state.", "The rest of the states lies in shells that aren't named, such as most elements' outer s, or in no orbital, as between the atoms.", "These states are calculated without spin–orbit coupling, which would split Br 4p and Tl 6p."], "caution": "The crystal's structure or ground state is in some doubt; see the notes after the results.", "structure": {"origin_choice": 2, "cell": {"a": 3.779, "b": 4.164, "c": 8.723}, "sites": [["Tl", "2a", 0.25, 0.25, 0.1227], ["Br", "2b", 0.25, 0.75, 0.6496], ["O", "2b", 0.25, 0.75, 0.0372]], "relaxed_in": "r²SCAN+rVV10", "starting_structure": "a calculated one, made by putting other elements into a structure from the Materials Project or the Crystallography Open Database and relaxing it with the learned potential PET-OMat"}, "values": {"filled_shells": {"Tl 6s": {"electrons_per_atom": 0.9, "centre_eV": -5.11, "lower_mark_eV": -7.0, "upper_mark_eV": -3.8}, "Tl 6p": {"electrons_per_atom": 0.8, "centre_eV": -2.38, "lower_mark_eV": -4.5, "upper_mark_eV": -1.1}, "Br 4p": {"electrons_per_atom": 5.2, "centre_eV": -1.23, "lower_mark_eV": -3.4, "upper_mark_eV": -0.2}, "O 2p": {"electrons_per_atom": 4.9, "centre_eV": -1.92, "lower_mark_eV": -5.9, "upper_mark_eV": -0.2}}, "shares_within_0.3_eV_of_the_valence_band_top_percent": {"Br 4p": 51, "O 2p": 44, "the rest": 5}, "shares_within_0.3_eV_of_the_conduction_band_bottom_percent": {"Tl 6s": 45, "Br 4p": 36, "O 2p": 6, "Tl 6p": 2, "the rest": 11}, "shares_of_the_highest_filled_state_percent": {"Br 4p": 84, "O 2p": 12, "the rest": 4}, "shares_of_the_lowest_empty_state_percent": {"Tl 6s": 50, "Br 4p": 35, "O 2p": 3, "the rest": 12}}, "ground_state": {"method": "r²SCAN+rVV10", "program": "our DFT code", "energy_above_hull_meV_per_atom": 0, "magnetic_order": "none"}, "notes_on_the_results": {"notes": ["The remaining notes are on the crystal's structure and ground state.", "Learned potentials relaxed some other structures of this formula and put them higher, and DFT didn't calculate them, so one may still be lower.", "At its size, the gap in r²SCAN+rVV10 is typically 20 to 40% too narrow, by our tests, and can be under half the real one."]}, "run_times": {"this_property": ["Our DFT code, r²SCAN+rVV10 single point with density of states (6 atoms, 126 k-points, 1,365-point k-mesh for the density of states): 6 s on 16 vCPUs (AMD EPYC)."]}}